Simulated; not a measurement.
{"material": "ZrO2 with Fe on 12.5% of the cation sites and compensating vacancies on 3.12% of the O sites, stress-free", "series": ["ZrO2 with 4 X on cation sites and 2 anion vacancies, in a cell of 32 formula units, stress-free: the element X changes", "Fluorite oxides with 4 Fe on cation sites and 2 anion vacancies, in a cell of 32 formula units, stress-free: the host changes", "ZrO2 with 2n Fe on cation sites and n anion vacancies, in a cell of 32 formula units, stress-free: the number n changes"], "method": "Plane-wave PAW DFT in our DFT code, with static nuclei, in a neutral periodic cell of 32 formula units, Zr28Fe4O62. Structures were searched with the learned potential PET-MAD, which also proposed the steps, and relaxed on r²SCAN+rVV10's forces at the k-point (¼, ¼, ¼). Values in r²SCAN, PBEsol and LDA are each relaxed again in that functional, on its own lattice, and HSE06's are single points on the r²SCAN+rVV10 structures. Energies, gaps and charges are taken on four k-points that include Γ, after a search for lower electronic states, which also tries spin in the main method, and in the others if the gap is narrow. A gap is between the last filled and the first empty level there, a defect's included. The smooth cutoff is centred at 570 eV, or 510 eV in HSE06. The cell's edges are free and its angles held, but for the monoclinic phase's own. The polar phase's long axis is a, its polar and spacer layers alternate along b, and its polar axis is c. Space groups are those of the pure oxides. Each phase was tested for a plateau by relaxing its atoms further, towards 0.001 eV/Å, and then its cell if they moved, and any fall of over 0.5 meV per formula unit was kept. The cations are in one fixed quasi-random arrangement. The moments of Fe start high and parallel, and there is no Hubbard U. The search for lower states seldom changes that order, though opposed moments can lie lower, and by unlike amounts in different structures. Coordinations are Hoppe's effective ones, with their weighted bond lengths. PET-MAD tried each compensating vacancy or guest anion on each site in turn, separately in each stress-free phase. With several such vacancies that reaches only a few of their arrangements, so a phase's lowest one may lie several to tens of meV per formula unit under the one that is given. The search for the tetragonal phase leans against forms in which Hf and Zr lose their eighth bond, and of two searches for a sevenfold phase, one that keeps it whole is preferred to one that half collapses. Two cells' levels are lined up by the mean electrostatic potential at their O atoms. There is no vibrational, surface or interface energy.", "known_errors": ["The checks against measurements give mean differences, for r²SCAN+rVV10 unless another method is named. Our marks were set beforehand. A value's is in brackets, and changes between compositions or stresses have to be within 50% of their size, with 80% going the right way.", "The polar phase's lattice constants, against measured ones of HfO2 with Ce, Y or Zr and of ZrO2: 0.6% off on 16 values (mark 1%). This met our marks.", "The HSE06 gap, against a film of Hf0.5Zr0.5O2: 6% too high on 1 value (mark 10%). This met our marks.", "The tetragonal phase's energy over the monoclinic's at 0 K, against the heats of that change in hot HfO2 and ZrO2: 28% too high on 2 values (mark 30%); the change is 98% off. This missed our marks.", "Whether the dopants with which one lab found a high remanent polarisation (Y, La, Sr, Ba, Nd, Sm and Er) favour polar over monoclinic HfO2, at 6.25%, more than those with a low one (Al, Ga, In, Mg, Co and Ni): 42 of 42 pairs go the right way. This met our marks. The order within either group wasn't tested.", "Which way HfO2's phases move with more Y, Sr, Ba, Mg or Ce, against experiment: 5 of 6 go the right way. This met our marks. The wrong one is Mg's.", "Other dopants weren't checked, nor the effects of vacancies or strain.", "VASP's r²SCAN+rVV10 differs by 6% on 23 energies (of 36 meV per formula unit on average).", "In undoped crystals, on 33 energies (of 47 meV per formula unit on average), the differences from the RPA are 6% for r²SCAN+rVV10, 33% for r²SCAN, 13% for PBEsol, 35% for LDA and 50% for HSE06.", "A doped cell's stress-free phases are searched twice, the second time harder. So a lower form may remain.", "Another quasi-random arrangement of the dopants changed 84 energies between phases by 24% on average, and 28 meV per formula unit at most."], "doubts": ["Some of these results are doubtful; see the notes after them."], "energy_over_the_polar_phase_meV_per_formula_unit": {"monoclinic (P2₁/c)": {"r²SCAN+rVV10": -25.9, "r²SCAN": -36.1, "PBEsol": -40.3, "LDA": -30.7, "HSE06": -44.4, "methods_agree_on_the_sign": "yes"}, "antipolar orthorhombic (Pbca)": {"r²SCAN+rVV10": 6.0, "r²SCAN": 13.0, "PBEsol": 10.1, "LDA": 6.8, "HSE06": 17.5, "methods_agree_on_the_sign": "yes"}, "tetragonal (P4₂/nmc)": {"r²SCAN+rVV10": -27.9, "r²SCAN": -22.3, "PBEsol": -28.8, "LDA": -40.1, "HSE06": -18.7, "methods_agree_on_the_sign": "yes"}}, "lowest_of_these": {"r²SCAN+rVV10": "tetragonal or monoclinic (within 2 meV)", "r²SCAN": "monoclinic", "PBEsol": "monoclinic", "LDA": "tetragonal", "HSE06": "monoclinic"}, "r²SCAN+rVV10_over_the_polar_phase_in_two_other_quasi_random_arrangements_searched_once_meV_per_formula_unit": [{"monoclinic": -20.1, "antipolar": 15.4, "tetragonal": 6.5}, {"monoclinic": -58.1, "antipolar": -25.6, "tetragonal": -35.1}], "changes": {"from": "ZrO2, stress-free", "the monoclinic (P2₁/c) phase's energy over the polar phase's, in meV per formula unit": {"r²SCAN+rVV10": 8.3, "r²SCAN": 14.3, "PBEsol": 12.4, "LDA": 8.8, "HSE06": 18.3, "methods_agree_on_the_sign": "yes"}, "the antipolar orthorhombic (Pbca) phase's energy over the polar phase's, in meV per formula unit": {"r²SCAN+rVV10": 19.8, "r²SCAN": 23.0, "PBEsol": 21.3, "LDA": 20.0, "HSE06": 24.9, "methods_agree_on_the_sign": "yes"}, "the tetragonal (P4₂/nmc) phase's energy over the polar phase's, in meV per formula unit": {"r²SCAN+rVV10": -54.7, "r²SCAN": -52.7, "PBEsol": -54.8, "LDA": -50.2, "HSE06": -50.4, "methods_agree_on_the_sign": "yes"}, "the polar phase's gap, in eV": {"r²SCAN+rVV10": -2.73, "r²SCAN": -2.7, "PBEsol": -3.26, "LDA": -3.6, "HSE06": -1.92, "methods_agree_on_the_sign": "yes"}, "the polar phase's last filled and first empty levels, in eV": {"HSE06": [0.38, -1.54]}}, "phases": {"polar orthorhombic (Pca2₁)": {"search": "PET-MAD relaxed 387 starts, of which 125 kept this phase, and r²SCAN+rVV10 refined 7.", "r²SCAN+rVV10": {"a_b_c_A": [5.26, 5.045, 5.08], "volume_per_cation_site_A3": 33.7, "by_element": {"Fe": {"coordination": 5.1, "bond_A": 1.998, "bader_charge_e": 1.87}, "Zr": {"coordination": 6.4, "bond_A": 2.133, "bader_charge_e": 2.68}, "O": {"coordination": 3.3, "bond_A": 2.116, "bader_charge_e": -1.33}}, "mean_anion_shifts_from_fluorite_A": {"tetragonal_along_a": 0.359, "polar_along_c": 0.247, "antipolar_along_c": 0.271}, "moment_muB": 20.0, "rms_shift_from_the_pure_phase_A": 0.26}, "r²SCAN": {"a_b_c_A": [5.281, 5.057, 5.094]}, "PBEsol": {"a_b_c_A": [5.251, 5.035, 5.069]}, "LDA": {"a_b_c_A": [5.2, 4.999, 5.028]}, "gap_eV": {"r²SCAN+rVV10": 1.67, "r²SCAN": 1.7, "PBEsol": 0.61, "LDA": 0.3, "HSE06": 3.6}, "lowest_sites_found": [{"what": "anion vacancy", "bonded_sites": ["Fe", "Zr", "Zr"], "nearest_dopant_A": 2.1, "nearest_vacancy_A": 2.7}, {"what": "anion vacancy", "bonded_sites": ["Fe", "Zr", "Zr"], "nearest_dopant_A": 2.2, "nearest_vacancy_A": 2.7}]}, "monoclinic (P2₁/c)": {"search": "PET-MAD relaxed 171 starts, of which 167 kept this phase, and r²SCAN+rVV10 refined 18.", "r²SCAN+rVV10": {"a_b_c_A": [5.257, 5.094, 5.206], "angles_deg": [90.0, 90.0, 98.8], "volume_per_cation_site_A3": 34.44, "by_element": {"Fe": {"coordination": 5.3, "bond_A": 2.02, "bader_charge_e": 1.86}, "Zr": {"coordination": 6.6, "bond_A": 2.134, "bader_charge_e": 2.67}, "O": {"coordination": 3.4, "bond_A": 2.12, "bader_charge_e": -1.33}}, "moment_muB": 20.0}, "r²SCAN": {"a_b_c_A": [5.297, 5.119, 5.205], "angles_deg": [90.0, 90.0, 99.1]}, "PBEsol": {"a_b_c_A": [5.267, 5.095, 5.192], "angles_deg": [90.0, 90.0, 99.3]}, "LDA": {"a_b_c_A": [5.207, 5.049, 5.159], "angles_deg": [90.0, 90.0, 99.2]}, "gap_eV": {"r²SCAN+rVV10": 1.87, "r²SCAN": 1.93, "PBEsol": 0.86, "LDA": 0.56, "HSE06": 3.79}, "last_filled_and_first_empty_levels'_shifts_from_the_polar_phase_eV": {"HSE06": [-0.13, 0.07]}, "lowest_sites_found": [{"what": "anion vacancy", "bonded_sites": ["Fe", "Zr", "Zr"], "nearest_dopant_A": 2.1, "nearest_vacancy_A": 2.9}, {"what": "anion vacancy", "bonded_sites": ["Fe", "Fe", "Zr", "Zr"], "nearest_dopant_A": 2.1, "nearest_vacancy_A": 2.9}]}, "antipolar orthorhombic (Pbca)": {"search": "PET-MAD relaxed 171 starts, of which 163 kept this phase, and r²SCAN+rVV10 refined 18.", "r²SCAN+rVV10": {"a_b_c_A": [5.224, 5.018, 5.07], "volume_per_cation_site_A3": 33.23, "by_element": {"Fe": {"coordination": 5.8, "bond_A": 2.051, "bader_charge_e": 1.88}, "Zr": {"coordination": 6.6, "bond_A": 2.138, "bader_charge_e": 2.68}, "O": {"coordination": 3.4, "bond_A": 2.126, "bader_charge_e": -1.33}}, "moment_muB": 20.0}, "r²SCAN": {"a_b_c_A": [5.233, 5.033, 5.085]}, "PBEsol": {"a_b_c_A": [5.212, 5.011, 5.06]}, "LDA": {"a_b_c_A": [5.172, 4.973, 5.018]}, "gap_eV": {"r²SCAN+rVV10": 1.89, "r²SCAN": 1.89, "PBEsol": 0.86, "LDA": 0.61, "HSE06": 3.77}, "last_filled_and_first_empty_levels'_shifts_from_the_polar_phase_eV": {"HSE06": [-0.13, 0.04]}, "lowest_sites_found": [{"what": "anion vacancy", "bonded_sites": ["Fe", "Zr", "Zr"], "nearest_dopant_A": 2.2, "nearest_vacancy_A": 2.9}, {"what": "anion vacancy", "bonded_sites": ["Fe", "Fe", "Zr", "Zr"], "nearest_dopant_A": 2.2, "nearest_vacancy_A": 2.9}]}, "tetragonal (P4₂/nmc)": {"search": "PET-MAD relaxed 187 starts, of which 187 kept this phase, and r²SCAN+rVV10 refined 18.", "r²SCAN+rVV10": {"a_b_c_A": [5.149, 5.068, 5.106], "volume_per_cation_site_A3": 33.31, "by_element": {"Fe": {"coordination": 4.4, "bond_A": 1.947, "bader_charge_e": 1.84}, "Zr": {"coordination": 6.7, "bond_A": 2.146, "bader_charge_e": 2.69}, "O": {"coordination": 3.3, "bond_A": 2.121, "bader_charge_e": -1.33}}, "moment_muB": 20.0, "rms_shift_from_the_pure_phase_A": 0.39, "share_of_Hf_and_Zr_with_eight_bonds_of_those_that_vacancies_allow": 0.43}, "r²SCAN": {"a_b_c_A": [5.166, 5.08, 5.117]}, "PBEsol": {"a_b_c_A": [5.139, 5.059, 5.097]}, "LDA": {"a_b_c_A": [5.093, 5.02, 5.057]}, "gap_eV": {"r²SCAN+rVV10": 1.78, "r²SCAN": 1.81, "PBEsol": 0.8, "LDA": 0.54, "HSE06": 3.66}, "last_filled_and_first_empty_levels'_shifts_from_the_polar_phase_eV": {"HSE06": [0.0, 0.06]}, "lowest_sites_found": [{"what": "anion vacancy", "bonded_sites": ["Fe", "Fe", "Zr", "Zr"], "nearest_dopant_A": 2.1, "nearest_vacancy_A": 3.3}, {"what": "anion vacancy", "bonded_sites": ["Fe", "Zr", "Zr", "Zr"], "nearest_dopant_A": 2.1, "nearest_vacancy_A": 3.3}]}, "non-polar orthorhombic (Pbcn)": {"search": "PET-MAD relaxed 387 starts, of which 0 kept this phase, and r²SCAN+rVV10 refined 2.", "not_found": "In r²SCAN+rVV10 it relaxed to a structure nearer to the tetragonal phase. It ended 0.34 Å rms from the pure tetragonal phase, with 3 atoms over 0.7 Å from its sites, and 14% of the way to the antipolar phase. That end lies at -7.1 meV per formula unit from the polar phase."}}, "r²SCAN+rVV10_structure_of_the_polar_phase": {"cell_A": [[10.521, 0.0, 0.0], [0.0, 10.09, 0.0], [0.0, 0.0, 10.159]], "fractional_positions": {"Fe": "0.0003 0.0084 0.0091; 0.2133 0.4999 0.2570; 0.5307 0.4955 0.5131; 0.5011 0.7146 0.7271", "Zr": "0.0171 0.0084 0.4970; 0.9854 0.2402 0.2448; 0.9803 0.2353 0.7517; 0.0184 0.5100 0.9968; 0.0083 0.5020 0.5012; 0.9916 0.7479 0.2446; 0.9877 0.7468 0.7447; 0.2396 0.0138 0.2402; 0.2330 0.0222 0.7597; 0.2689 0.2647 0.0198; 0.2619 0.2459 0.5018; 0.2370 0.5122 0.7405; 0.2698 0.7318 0.9921; 0.2580 0.7246 0.4723; 0.5059 0.0200 0.0224; 0.5095 0.0039 0.4998; 0.4908 0.2668 0.2695; 0.4807 0.2427 0.7554; 0.5222 0.5164 0.9896; 0.4932 0.7359 0.2529; 0.7352 0.0077 0.2502; 0.7223 0.0017 0.7567; 0.7618 0.2430 0.9988; 0.7634 0.2348 0.4997; 0.7373 0.5082 0.2490; 0.7417 0.5080 0.7486; 0.7705 0.7466 0.9962; 0.7632 0.7402 0.4978", "O": "0.1401 0.1485 0.1269; 0.1150 0.1405 0.3734; 0.1278 0.1507 0.6249; 0.0983 0.1084 0.8776; 0.0692 0.4041 0.1698; 0.1778 0.4088 0.4299; 0.0645 0.4092 0.6808; 0.1847 0.4127 0.9207; 0.1442 0.6410 0.1236; 0.1004 0.6348 0.3725; 0.1373 0.6443 0.6186; 0.1170 0.6483 0.8706; 0.0812 0.9034 0.1484; 0.1745 0.8953 0.3982; 0.0885 0.9020 0.6646; 0.3933 0.1361 0.1432; 0.3626 0.1107 0.3839; 0.3779 0.0965 0.6352; 0.3544 0.1149 0.8953; 0.3223 0.3672 0.1854; 0.4297 0.3529 0.4422; 0.3149 0.3386 0.6821; 0.4350 0.3482 0.9294; 0.4092 0.6417 0.0972; 0.3410 0.6204 0.3318; 0.3862 0.6184 0.6035; 0.3763 0.6075 0.8585; 0.3377 0.8889 0.1079; 0.4186 0.8443 0.4193; 0.2977 0.8549 0.8344; 0.6363 0.1426 0.1280; 0.6133 0.1401 0.3794; 0.6288 0.1341 0.6299; 0.6024 0.1428 0.8823; 0.5707 0.4152 0.1691; 0.6749 0.3969 0.4190; 0.5688 0.4057 0.6830; 0.6887 0.4132 0.9247; 0.6483 0.6470 0.1234; 0.6085 0.6354 0.3762; 0.6412 0.6313 0.6197; 0.6202 0.6512 0.8662; 0.5678 0.9109 0.1862; 0.6758 0.9043 0.4280; 0.5477 0.8881 0.6765; 0.6620 0.9060 0.9349; 0.8859 0.1057 0.1203; 0.8648 0.1046 0.3729; 0.8831 0.0995 0.6231; 0.8455 0.1139 0.8680; 0.8185 0.3407 0.1758; 0.9279 0.3385 0.4229; 0.8188 0.3402 0.6711; 0.9352 0.3398 0.9273; 0.8935 0.6111 0.1245; 0.8592 0.6065 0.3761; 0.8874 0.6101 0.6255; 0.8703 0.6108 0.8744; 0.8230 0.8460 0.1744; 0.9291 0.8438 0.4247; 0.8144 0.8413 0.6799; 0.9369 0.8549 0.9199"}}, "notes_on_the_results": {"doubts": ["The cell that is listed as tetragonal is so only on average. It has distorted with the cell's own period, and only 43% of the Hf and Zr that could have eight bonds keep them. An undistorted tetragonal phase would lie higher."]}, "run_times": ["one phase's search with PET-MAD, and its r²SCAN+rVV10 relaxations in our DFT code, 20 runs (94 atoms): 1,099 to 6,927 s each on 8 vCPUs (AMD EPYC, Intel Xeon).", "tighter r²SCAN+rVV10 relaxations of the phases in our DFT code, 12 runs (94 atoms): 72 to 634 s each on 8 vCPUs (AMD EPYC, Intel Xeon).", "r²SCAN+rVV10 single points in our DFT code, with a search for lower electronic states and Bader charges (94 atoms): 2,567 s on 16 vCPUs (Intel Xeon Platinum 8488C).", "the phases, bands and saddle relaxed again in r²SCAN, in our DFT code, with steps from PET-MAD (94 atoms): 5,253 s on 8 vCPUs (AMD EPYC 9755).", "tighter r²SCAN relaxations of the phases in our DFT code (94 atoms): 439 s on 8 vCPUs (AMD EPYC).", "r²SCAN single points in our DFT code, with a search for lower electronic states (94 atoms): 3,415 s on 16 vCPUs (Intel Xeon).", "the phases, bands and saddle relaxed again in PBEsol, in our DFT code, with steps from PET-MAD (94 atoms): 2,010 s on 8 vCPUs (Intel Xeon).", "tighter PBEsol relaxations of the phases in our DFT code (94 atoms): 296 s on 8 vCPUs (AMD EPYC).", "PBEsol single points in our DFT code, with a search for lower electronic states (94 atoms): 1,269 s on 16 vCPUs (Intel Xeon).", "the phases, bands and saddle relaxed again in LDA, in our DFT code, with steps from PET-MAD (94 atoms): 1,804 s on 8 vCPUs (Intel Xeon).", "tighter LDA relaxations of the phases in our DFT code (94 atoms): 422 s on 8 vCPUs (Intel Xeon).", "LDA single points in our DFT code, with a search for lower electronic states (94 atoms): 715 s on 16 vCPUs (Intel Xeon).", "HSE06 single points in our DFT code, with a search for lower electronic states (94 atoms): 4,213 s on 16 vCPUs (AMD EPYC 9R45).", "r²SCAN+rVV10 single points in our DFT code, with a search for lower electronic states, 2 runs (94 atoms): 441 to 452 s each on 16 vCPUs (AMD EPYC, Intel Xeon)."]}